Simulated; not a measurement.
{"formula": "Mg2NbMoO6", "space_group": "R3", "property": "altermagnetism and spin splitting", "method": {"name": "r²SCAN+U (U = 2.7 eV on Mo)", "program": "our DFT code", "known_error": "Its classing of a given order agreed with a second analysis for all 137 antiferromagnets in our tests, so it is as sure as the calculated order and structure."}, "notes": ["The remaining notes are on the crystal's structure and ground state.", "In r²SCAN+U, our DFT code puts Mo₂O₃, of which our lists have no measured sample, 0.2 eV per Mo below a mixture of Mo and MoO₂, with the metal at its fitted energy. VASP, whose U acts on other orbitals, puts it 0.1 eV above. So the energy of a reaction in which trivalent Mo changes its valence is unsure by a few tenths of an eV per Mo, which can bear on the energy above the hull.", "The gap in r²SCAN+U may be too narrow, but a U on Mo or W can also open a gap in a crystal that is really a metal.", "r²SCAN+U can choose the wrong magnetic order, or give one to a crystal that really has none."], "structure": {"cell": {"a": 5.221, "c": 14.099}, "sites": [["Mg", "3a", 0, 0, 0], ["Mg", "3a", 0, 0, 0.4951], ["Nb", "3a", 0, 0, 0.2046], ["Mo", "3a", 0, 0, 0.7033], ["O", "9b", 0.0283, 0.3408, 0.2715], ["O", "9b", 0.0401, 0.6699, 0.7758]], "relaxed_in": "r²SCAN+U (U = 2.7 eV on Mo)", "starting_structure": "a calculated one from the Alexandria database"}, "values": {"is_altermagnet": false, "largest_spin_moment_within_a_sphere_μB": 1.71}, "ground_state": {"method": "r²SCAN+U", "program": "our DFT code", "energy_above_hull_meV_per_atom": 30, "magnetic_order": "antiferromagnetic"}, "notes_on_the_results": {"notes": ["In the calculated order, spins are parallel out to 5.22 Å, and opposed in all of the Mo–Mo pairs at 5.58 Å and in all at 7.64 Å. The real crystal's pattern can be another.", "It isn't an altermagnet, since a translation takes one spin's atoms to the other's, which makes the two spins' bands the same at every k-point. None of the orders that were searched is one."]}}